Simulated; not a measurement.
{"formula": "Cs2MnTe2", "space_group": "Ibam", "property": "orbital make-up of the electronic states", "method": {"name": "r²SCAN+rVV10, with Löwdin's projections of the states", "program": "our DFT code", "known_error": "In our tests on 61 crystals, our DFT code and VASP agreed within 0.05 eV on a centre and 1 point on a share nine times in ten, but another choice of orbitals often changes a share by 10 to 60% of itself, and typically moves a centre by 0.1 eV, or by 0.3 for an early metal's d and 0.7 for a metal's p."}, "notes": ["Our DFT code projects the states on free atoms' orbitals, made orthogonal by Löwdin's method, and our own script averages over energy, so counts and shares are approximate.", "A shell's centre is the mean energy of the middle 80% of its filled states, over all its element's atoms, and its marks are the means around their 10% and 90% points. Its count includes its share of the bonds, so a formally empty shell has one too.", "Energies are from the valence-band top, and states are counted down to −12 eV, or −17 for Cs 5p, Te 5s and Te 5p. A shell may have gaps between its marks, so its centre is a mean and needn't be a level. Weight in a distant band can pull a mark far out, and the centre too.", "The shares of the highest filled and the lowest empty state are means over any states that are degenerate with them. Those within 0.3 eV can differ, since a flatter band nearby can outweigh that state.", "The rest of the states lies in shells that aren't named, such as most elements' outer s, or in no orbital, as between the atoms. At the lowest empty state it is so large that the named shells are a poor description. Most metals' empty p shells aren't projected on, so their neighbours' counts and shares take in part of that weight.", "The empty d shell of Cs isn't projected on, so the other atoms' shares take in part of that weight.", "These states are calculated without spin–orbit coupling, which would split Cs 5p and Te 5p.", "The remaining notes are on the crystal's structure and ground state.", "Without a U, the gap in r²SCAN+rVV10 of a compound with moments on an open d shell can be several times too narrow.", "With spin–orbit coupling a gap in r²SCAN+rVV10 is usually too narrow, so it needn't be nearer the real one than the gap without.", "r²SCAN+rVV10 can choose the wrong magnetic order, or give one to a crystal that really has none."], "structure": {"cell": {"a": 7.918, "b": 15.237, "c": 7.089}, "sites": [["Cs", "8j", 0.1684, 0.3541, 0], ["Mn", "4a", 0, 0, 0.25], ["Te", "8j", 0.1826, 0.1002, 0]], "relaxed_in": "r²SCAN+rVV10", "starting_structure": "a measured one from the Crystallography Open Database"}, "values": {"filled_shells": {"Cs 5p": {"electrons_per_atom": 6.0, "centre_eV": -8.58, "lower_mark_eV": -8.9, "upper_mark_eV": -8.4}, "Mn 3d": {"electrons_per_atom": 5.4, "centre_eV": -2.58, "lower_mark_eV": -3.1, "upper_mark_eV": -0.7}, "Te 5s": {"electrons_per_atom": 1.8, "centre_eV": -9.98, "lower_mark_eV": -10.4, "upper_mark_eV": -8.3}, "Te 5p": {"electrons_per_atom": 5.2, "centre_eV": -1.31, "lower_mark_eV": -3.0, "upper_mark_eV": -0.2}}, "shares_within_0.3_eV_of_the_valence_band_top_percent": {"Te 5p": 77, "Mn 3d": 17, "the rest": 6}, "shares_within_0.3_eV_of_the_conduction_band_bottom_percent": {"Mn 3d": 65, "Te 5p": 4, "Te 5s": 1, "the rest": 29}, "shares_of_the_highest_filled_state_percent": {"Te 5p": 81, "Mn 3d": 13, "the rest": 6}, "shares_of_the_lowest_empty_state_percent": {"Mn 3d": 47, "Te 5p": 2, "the rest": 51}}, "ground_state": {"method": "r²SCAN+rVV10", "program": "our DFT code", "energy_above_hull_meV_per_atom": 0, "magnetic_order": "antiferromagnetic"}, "notes_on_the_results": {"notes": ["The highest energy at which Cs 5p holds most of the states is −8.28 eV, and the next band begins 4.85 eV above that."]}, "run_times": {"this_property": ["Our DFT code, r²SCAN+rVV10 single point with density of states (10 atoms, 4×4×4 k-mesh, 9×9×9 k-mesh for the density of states, spin-polarised): 2.2 min on 16 vCPUs (AMD EPYC)."]}}